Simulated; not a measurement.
{"film": "TiSi2", "face": "C49-TiSi₂(021)", "precursor": "TiCl4", "co_reactants": ["SiH4", "H2"], "about": "A calculated cycle of thermal atomic layer deposition (ALD), in growth on one face of the film itself, so it says nothing of nucleation on another material. Its values are calculated, and use a measurement only where they say so. The precursor and the process may never have been tried, and volatility wasn't calculated. * marks an adsorbed species, (g) a gas and (s) a solid. Formulas show which atoms are joined, and no multiple bonds.", "caveat": "In rev-vdW-DF2's tests of this slab with Cl, CO and an adatom, a finer k-mesh than the energies' moved an energy of adsorption by up to 0.010 eV (0.7%), a wider cell (where the site was the same) by 0.01 eV (0.8%), and more held layers by 0.04 eV (3.3%), where the percentages are of those energies' mean size. By rev-vdW-DF2's static energies this ending would take up more Si even at the film's Si-poor limit, so a lone fragment here binds to a face that would probably be partly covered. The solid TiSi2 of a cycle's reactions is the usual form, against which this one's static energy is -0.015 eV an atom in rev-vdW-DF2. The film is taken to be this form of the crystal, though it may grow in another, or be amorphous.", "series": ["Thermal ALD on C49-TiSi₂(021) with SiH4 and then H2, in which the metal's precursor changes", "Thermal ALD on C49-TiSi₂(021) from TiCl4, in which the co-reactant changes", "Thermal ALD from TiCl4 and SiH4 and then H2, in which the film or its face changes"], "conditions": "TiCl4 at 10 Pa for 2 s, then SiH4 at 100 Pa for 10 s, then H2 at 100 Pa for 10 s, each followed by 5 s in vacuum.", "method": {"slab": "The slab was cut from the crystal at rev-vdW-DF2's lattice (a = 3.537, b = 13.585, c = 3.572 Å), and is 8.6 Å thick, with its lowest 56% of atoms held and Si outermost. In rev-vdW-DF2 it had the lowest surface energy, by only 0.1%, of 34 endings of 9 low-index faces that aren't polar, each in its smallest cell, at chemical potentials midway between those of the film's equilibria with its two neighbouring solids.", "dft": "Plane-wave PAW DFT in our DFT code. Each adsorbed fragment and each step was calculated alone on a slab about 11 to 14 Å wide. Learned potentials proposed poses and paths, and rev-vdW-DF2 gave the structures and the adsorbates' harmonic vibrations. r²SCAN+rVV10, optB88-vdW and RPBE are single points on those. optB88-vdW is close kin to rev-vdW-DF2, so their agreement shows little. RPBE has no dispersion, and can leave a molecule unbound on those structures, which acts as a false barrier to its landing, so its kinetics means little for bulky precursors.", "network": "The steps were listed by rule: the loss of each ligand, the scissions of small fragments, chosen transfers of H and of ligands, and the ways to volatile products. A step outside that list may be faster. A metal complex or silane that any of our cycles doses is taken only in the pose in which it lands, even where a step makes it on the face. Some have a form that is lower by 0.2 to about 2 eV, so such a step can be far too slow.", "rates": "Harmonic transition-state theory, on the adsorbates' own modes less a saddle's lowest, with those under 50 cm⁻¹ raised to that, and ideal gases with their full entropy. There's no tunnelling, and equivalent paths count once. Diffusion and a molecule's landing in its adsorbed state are assumed to have no barrier. An atom joins or leaves a solid, with no barrier, as a bare adatom. On a flat face a lone one usually lies well above the solid, so the last ligand may leave more easily at a real step or island. A metal atom can also do so with one of the face's O, as at a kink, and in a further run with one halogen. Either can give etching, which may or may not be real. Where DFT's layers of a compound film's own elements, or of Al or Zn, gather into islands, atoms also pass straight between those and the solids, which can speed etching as well as growth, though a step's values are a lone adatom's. Other atoms first have to leave theirs.", "simulation": "Our own mean-field rate equations, with 15 sites a nm² and nothing fitted to measurements, ran from the clean face for up to 100 cycles. Residues can go on building up for thousands, so even a growth that isn't marked as still changing may later fall, or stop. By-products never return, one with a metal, Si or B but no C or H leaves no faster than its vapour pressure in that functional allows (where it isn't also a reactant, and the calculated solids and 100 Pa of O2 can make it up; RPBE's is often many powers of ten above the others', and can give false etching), and the face keeps its structure. In a cycle, residues stay on top and block the face, and a solid that their chemical potentials favour is only noted. The precursor was also run by itself, on the steps that all its cycles on this face share, and once more with its metal's carbides, nitrides, oxides and phosphides free to grow and one atomic layer of the film within reach. Any carbon of its own can also become graphite, with no barrier, in a third such run, and in no other. In those three its own O, and its N except on a nitride, are crowded as its other fragments are. No other solid has a surface of its own, so the model can miss the growth of an oxide that ends a real window. The cycles ended sooner only where they repeated exactly, or were very slow to integrate. Any others are marked as still changing if their deposit varied by over 5% plus 0.005 atoms a nm² in the last 30, unless they swing. A swing's mean can depend on the time steps. The metal and each calculated compound of the film's two elements can grow, with no barrier to nucleation or to mixing, though a bare metal atom reaches a compound only through its pure solid, and one atomic layer of the earlier film can react in each cycle, or in the whole of a reactant's run by itself. Many windows rest on that depth. Si or B that nothing takes up stays adsorbed, so its dose limits itself by assumption. Bare foreign adatoms that are under 1e-20 a site name no solid, unless the face also holds islands of them, or bare carbon chains.", "crowding": "A fragment's binding weakens as in DFT's layers of it, or of one with the same two or more atoms other than H, and steeply beyond the densest, which a small cell can make too sharp for a large ligand. Any other, and NH3, is raised by the layer's spreading pressure times its van der Waals footprint, and if it's volatile by at most its binding. Any attraction in DFT's layers is left out, unless single atoms gather into islands. A gas with a calculated vapour pressure counts as volatile above 1e-4 Pa, a sharp switch that can itself start or stop the growth. Only this cycle's own layers lend their curves, so another cycle on this face may crowd the same fragment differently. A molecule that may lie on top of the layer takes almost no room, so one that evaporates slowly can pile up past a layer. A metal complex's saddle is raised as its reactants are, and any other by the mean of its two sides. There are no hydrogen bonds between unlike species, so NH3 and H2O are hindered too much. In 5678 of our rev-vdW-DF2 calculations of a fragment or a saddle in a layer of another, made after this rule was chosen, the mean rise was 0.52 eV, and 0.80 eV by this rule, whose mean error was 0.50 eV (77% of the rises' mean size). 40% of those layers were of O, CO, Cl or F, and 75% on pure metals. A full layer can jam, since a step's products need their whole size in it, which can give a false lack of growth. Growth can be very sensitive to those sizes: making one residue 7% smaller cut one cycle's a hundredfold, and giving fragments that differ only in H their own sizes, in place of one, moved some onsets by over 200 K, in several functionals alike. The model also assumes that H crowds only H, that bare metal atoms crowd only each other, that a co-reactant's own O, N, halogen, Si, B, Al or Zn species crowd only each other (but for O beside a halide or oxide precursor), and that all the rest crowd each other. In DFT's layers those groups do crowd each other. The assumption stands in for a real layer's defects and for reactions on top of it, so the groups' amounts can add up to more than a real face holds. One further run has a single group."}, "checks_against_measurements": ["This model missed our pass mark against published processes (70% of each outcome right, and temperatures within 50 K, better than guessing their median and 75% in order). So did an earlier version, whose cases guided its changes. It ran at its own doses, on flat faces, and is fitted to no case, but wasn't built blind to any. Growth counted, self-limited or not, at any temperature that the paper tried, unless one foreign solid stayed favoured. The figures are rev-vdW-DF2's. Its new cases are too few for a pass. Of 6 processes that grew the metal, it grew it in 3, but all of those are just old cases with one more dose. In 6 that grew an oxide or a nitride, it grew no metal, but nothing else either. For 7 precursors, its temperatures of decomposition were a mean 219 K from the published ones (42% of the absolute temperature; +162 K with its sign), or 120 K (23%; +40 K) if their carbon can become graphite, against 85 K for guessing their median. Many of the published ones are only upper bounds, and one is disputed. On the old cases, which are no test of the changes, it grew the metal in 19 of the 24 that did (RPBE in 4, and rev-vdW-DF2 in 2 if every adsorbate crowds every other), and wrongly in 3 of the 11 that didn't. It was off by 78 K (16%; +58 K) in 18 lowest reported temperatures of growth, against 47 K for guessing, and by 267 K (50%; +255 K) in 8 of decomposition, or 126 K (24%; +37 K) with graphite, against 86 K. Temperatures outside 50 to 650 °C count as those ends, and without graphite 9 of the 15 precursors didn't decompose below 650 °C. Most of the processes that grew the metal burn the ligands of Ru, Rh or Ir, and none confirms the model's growth from a chloride, or of a silicide or an aluminide.", "The model also missed our pass mark on published processes for Co, Cu, Ni, Pt, W and four nitrides, with no silicide or aluminide among them. They were listed beforehand, but the model was then changed after runs on closely related cycles, and a few weren't calculated. In rev-vdW-DF2 it grew the metal in 13 of 15 that did (7 if every adsorbate crowds every other, and 4 in RPBE), though two of those were only a Cu precursor's own decomposition. The count stayed at 13 until more of nitrogen's steps were added, which made it 14, but that came after these results had been seen, so the gain is no test. It grew the metal in just 2 of 12 more that had been set aside as poorer tests. It grew a conducting nitride in 2 of 10 that did, and only from 450 °C. Of 28 that gave an oxide, another nitride or nothing, it wrongly grew the conductor in 11 (4 with that crowding), and nothing in 14. With O₂ or O₃ as the only co-reactant, all 12 processes of Co, Cu, Ni and W really gave oxides, but it gave the metal in 7. It was off by a mean 122 K (23% of the absolute temperature; +89 K with its sign) in 11 lowest reported temperatures of growth, most of all on the nitrides, against 79 K for guessing their median. In 11 temperatures of decomposition, many only bounds and none on Cu or Ni, it was off by 264 K (51%; +264 K), or 135 K (26%; +84 K) with graphite, against 66 K. Those figures count as 650 °C the 2 that didn't grow below that, and the 7 that didn't decompose (1 with graphite).", "Against the tabulated enthalpies of 26 whole reactions of 12 precursors (halides, carbonyls and RuO₄), for each molecule of precursor, the mean absolute error was 1.57 eV (47% of the mean size) in rev-vdW-DF2, 1.59 (47%) in r²SCAN+rVV10, 1.94 (57%) in optB88-vdW and 1.76 (52%) in RPBE. Every one was too far uphill in every method, so the methods' spread doesn't show this error. VASP repeated three of them in all but RPBE, and was a further 0.05 to 0.36 eV uphill (2% to 13% of the error). In rev-vdW-DF2, 93 differences between them of over 0.3 eV (5.1 on average) were 15% off, and 95% had the right sign. So rev-vdW-DF2 missed our pass mark (0.5 eV and 15%). For 3 that burn two precursors' ligands, the mean absolute error was 5.53 eV (8.9% of the mean size) in rev-vdW-DF2, 4.46 (7.1%) in r²SCAN+rVV10, 5.67 (9.1%) in optB88-vdW and 4.88 (7.8%) in RPBE. So rev-vdW-DF2 missed our pass mark (the same).", "Against 15 barriers of small molecules on Ru, Rh, Ir and NiAl, derived from measurements (three are those of functionals that match molecular beams, one of them RPBE), the mean absolute error was 0.41 eV (46% of the mean size) in rev-vdW-DF2, 0.50 (55%) in r²SCAN+rVV10, 0.35 (39%) in optB88-vdW and 0.16 (18%) in RPBE. On average rev-vdW-DF2 put the 7 from the gas 0.56 eV (77%) too low, the 5 splittings on the surface 0.29 eV (31%) too low and the 3 recombinations 0.28 eV (22%) too high. In rev-vdW-DF2, 29 differences between them of over 0.2 eV (0.87 on average) were 58% off, and 86% had the right sign. So rev-vdW-DF2 missed our pass mark (0.2 eV and 25%, with differences under 50% off and 85% right in sign). RPBE met it. Trends between faces are barely tested. No measured case had a halogen, a precursor or a large ligand, or was on Mo or a silicide.", "Against 9 binding energies of H, O and small molecules on Ru, Rh and Ir, derived from measurements, the mean absolute error was 0.33 eV (29% of the mean size) in rev-vdW-DF2, 0.49 (43%) in r²SCAN+rVV10, 0.33 (29%) in optB88-vdW and 0.29 (25%) in RPBE. In rev-vdW-DF2, all of them were too strong. RPBE's error is mostly that of NH₃ and two alkanes, which it binds too weakly or not at all. In rev-vdW-DF2, 7 differences between them of over 0.2 eV (0.61 on average) were 25% off, and 100% had the right sign. So rev-vdW-DF2 missed our pass mark (0.2 eV and 25%, with differences under 50% off and 85% right in sign). Trends between faces are barely tested. No measured case had a halogen, a precursor or a large ligand, or was on Mo or a compound."], "this_network": {"fragments": 25, "steps": {"with a saddle": 31, "with no saddle on their lowest proposed path": 1, "with an estimated top": 2, "dropped, since a fragment of theirs falls apart by itself": 1}, "layers": 7}, "how_steps_are_given": "Each functional's list is the reaction energy and the barrier (electronic, in eV), and log10 of the rate constant per second at 200, 300 and 400 °C. All are for the bare face, and count from reactants that lie apart, so crowding changes them. A rate is the constant times each reactant's coverage, and a landing's is for one site at its dose's pressure. The bonds and the prefactor are rev-vdW-DF2's, and the prefactor goes with the electronic barrier at 300 °C. The lists of fastest steps rank only scissions, chosen transfers and desorption, and not additions or most other reverse steps, which may be faster.", "cycle": {"simulation": "rev-vdW-DF2's at 325 °C", "outcome": "self-limited growth", "its last cycle's balance for each Ti atom, to two figures, without traces but with side reactions, which an endless supply of gas can make huge": "1.1 TiCl4(g) + 3.6 SiH4(g) → TiSi2(s) + 0.06 TiCl3(g) + 1.6 SiCl2(g) + 6.9 H2(g) + 0.77 HCl(g)", "route": "One closed route along that cycle's net flows, for one unit of TiSi2. Others run beside it, so its net reaction needn't be the balance. On balance this route takes up no H2.", "net": {"reaction": "TiCl4(g) + 4 SiH4(g) → TiSi2(s) + 2 SiCl2(g) + 8 H2(g)", "electronic energy, and free energy at 200, 300 and 400 °C with each gas at 1 bar, in eV": {"rev-vdW-DF2": [2.32, -0.75, -1.33, -1.92], "r²SCAN+rVV10": [3.18, 0.11, -0.47, -1.06], "optB88-vdW": [2.87, -0.21, -0.78, -1.37], "RPBE": [2.94, -0.14, -0.71, -1.3]}, "agreement": "The functionals agree on the sign at 300 °C, where they differ by up to 0.86 eV, or 105% of its mean size.", "by_other_methods": {"about": "Enthalpy at 298 K, partly from measurement. The gases and the solid's free atoms are in each method, in Gaussians, with rev-vdW-DF2's vibrations. The atoms condense by their elements' measured enthalpies of sublimation (CRC Handbook, 2000), and a compound forms from its elements in rev-vdW-DF2. It has no spin–orbit coupling, whose lowering of a heavy atom would put deposition further downhill. No rate or simulation uses it. Against the tabulated enthalpies of 12 reductions of gaseous halides and oxides by H₂, the mean absolute error was 0.46 eV (20% of the mean size) in ωB97M-V, 0.55 (23%) in ωB97M(2) and 0.35 (15%) in CCSD(T). So ωB97M-V missed our pass mark (0.5 eV and 15%). On the 26 reactions by which the slabs' methods were checked, the mean absolute error was 0.72 eV (21% of the mean size) in ωB97M-V, 0.85 (25%) in ωB97M(2) and 0.32 (9.4%) in CCSD(T). On the 3 that burn ligands, the mean absolute error was 1.68 eV (2.7% of the mean size) in ωB97M-V, 1.68 (2.7%) in ωB97M(2) and 0.32 (2.1%) in CCSD(T) (on the 1 that gave a value). No scored case had Rh or Ir.", "enthalpy_at_25_°C_eV": {"CCSD(T)": 1.89, "ωB97M-V": 1.37, "ωB97M(2)": 1.98}}}, "doses": [{"dose": "TiCl4", "sum": "TiCl4(g) + 4 Si* → TiSi2(s) + 2 SiCl2(g)", "steps": [{"step": "TiCl4(g) → TiCl4*", "rev-vdW-DF2": [-0.44, 0.0, 3.8, 3.7, 3.7], "r²SCAN+rVV10": [-0.45, 0.0, 3.8, 3.7, 3.7], "optB88-vdW": [-0.56, 0.0, 3.8, 3.7, 3.7], "RPBE": [0.24, 0.24, -2.0, -1.3, -0.8]}, {"step": "TiCl4* → TiCl3* + Cl*", "rev-vdW-DF2": [-1.39, 0.0, 12.5, 12.4, 12.3], "r²SCAN+rVV10": [-1.55, 0.0, 12.9, 12.7, 12.6], "optB88-vdW": [-1.29, 0.02, 11.7, 11.8, 11.8], "RPBE": [-0.34, 0.54, 6.2, 7.2, 7.9], "bonds_at_the_saddle": "Ti–Cl 2.37 Å", "log10_prefactor": 12.4}, {"step": "TiCl3* → TiCl2* + Cl*", "rev-vdW-DF2": [-0.18, 0.45, 8.2, 9.0, 9.6], "r²SCAN+rVV10": [-0.18, 0.53, 7.3, 8.3, 9.0], "optB88-vdW": [-0.02, 0.43, 8.4, 9.2, 9.7], "RPBE": [-0.4, 0.09, 12.0, 12.2, 12.3], "bonds_at_the_saddle": "Ti–Cl 3.35 Å", "log10_prefactor": 13.0}, {"step": "TiCl2* → TiCl* + Cl*", "rev-vdW-DF2": [-0.32, 0.29, 9.6, 10.2, 10.5], "r²SCAN+rVV10": [-0.4, 0.14, 11.2, 11.5, 11.7], "optB88-vdW": [-0.3, 0.27, 9.9, 10.4, 10.7], "RPBE": [-0.35, 0.02, 12.5, 12.6, 12.6], "bonds_at_the_saddle": "Ti–Cl 3.16 Å", "log10_prefactor": 12.7}, {"step": "TiCl* → Ti* + Cl*", "rev-vdW-DF2": [0.67, 1.21, -0.9, 1.4, 2.9], "r²SCAN+rVV10": [0.66, 1.35, -2.4, 0.1, 1.9], "optB88-vdW": [0.74, 1.2, -0.8, 1.4, 3.0], "RPBE": [0.89, 1.53, -4.3, -1.5, 0.5], "bonds_at_the_saddle": "Ti–Cl 2.95 Å", "log10_prefactor": 12.0}, {"step": "Cl* + Si* → SiCl*", "times": "2", "rev-vdW-DF2": [0.18, 0.89, 3.2, 4.9, 6.0], "r²SCAN+rVV10": [0.22, 1.03, 1.7, 3.6, 4.9], "optB88-vdW": [0.23, 0.97, 2.3, 4.1, 5.4], "RPBE": [-0.05, 0.72, 5.0, 6.3, 7.2], "bonds_at_the_saddle": "Si–Cl 2.57 Å", "log10_prefactor": 12.7}, {"step": "SiCl* + Cl* → SiCl2*", "times": "2", "rev-vdW-DF2": [0.72, 1.12, 0.7, 2.8, 4.3], "r²SCAN+rVV10": [0.73, 1.32, -1.5, 1.0, 2.7], "optB88-vdW": [0.6, 1.06, 1.4, 3.3, 4.7], "RPBE": [0.56, 1.22, -0.4, 1.9, 3.5], "bonds_at_the_saddle": "Si–Cl 2.38 Å", "log10_prefactor": 12.6}, {"step": "SiCl2* → SiCl2(g)", "times": "2", "rev-vdW-DF2": [2.13, 2.13, -4.8, -1.1, 1.5], "r²SCAN+rVV10": [2.53, 2.53, -9.1, -4.6, -1.5], "optB88-vdW": [2.08, 2.08, -4.3, -0.7, 1.9], "RPBE": [1.49, 1.49, 2.0, 4.5, 6.3], "log10_prefactor": 17.6}, {"step": "Ti* → Ti(s)", "reaction_energy_eV": {"rev-vdW-DF2": 0.47, "r²SCAN+rVV10": 0.6, "optB88-vdW": 0.43, "RPBE": 0.49}}, {"step": "1/2 Ti(s) + Si* → 1/2 TiSi2(s)", "times": "2", "reaction_energy_eV": {"rev-vdW-DF2": -0.81, "r²SCAN+rVV10": -0.82, "optB88-vdW": -0.71, "RPBE": -0.78}}]}, {"dose": "SiH4", "sum": "4 SiH4(g) → 8 H2(g) + 4 Si*", "steps": [{"step": "SiH4(g) → SiH4*", "times": "4", "rev-vdW-DF2": [-0.22, 0.0, 5.0, 4.8, 4.7], "r²SCAN+rVV10": [-0.21, 0.0, 4.9, 4.8, 4.7], "optB88-vdW": [-0.21, 0.0, 4.9, 4.7, 4.6], "RPBE": [0.32, 0.32, -0.7, 0.1, 0.7]}, {"step": "SiH4* → SiH3* + H*", "times": "4", "rev-vdW-DF2": [-1.15, 0.08, 12.1, 12.1, 12.1], "r²SCAN+rVV10": [-1.35, 0.06, 12.3, 12.3, 12.3], "optB88-vdW": [-1.08, 0.15, 11.4, 11.5, 11.6], "RPBE": [-1.04, 0.13, 11.5, 11.7, 11.8], "bonds_at_the_saddle": "Si–H 1.80 Å", "log10_prefactor": 12.8}, {"step": "SiH3* → SiH2* + H*", "times": "4", "rev-vdW-DF2": [-0.03, 0.55, 7.9, 8.8, 9.4], "r²SCAN+rVV10": [-0.17, 0.63, 7.0, 8.1, 8.9], "optB88-vdW": [0.05, 0.58, 7.6, 8.6, 9.2], "RPBE": [0.04, 0.59, 7.4, 8.4, 9.1], "bonds_at_the_saddle": "Si–H 2.31 Å", "log10_prefactor": 13.6}, {"step": "SiH2* → SiH* + H*", "times": "4", "rev-vdW-DF2": [-0.49, 0.2, 11.7, 12.0, 12.3], "r²SCAN+rVV10": [-0.51, 0.33, 10.4, 10.9, 11.3], "optB88-vdW": [-0.42, 0.29, 10.8, 11.3, 11.6], "RPBE": [-0.53, 0.17, 12.0, 12.3, 12.5], "bonds_at_the_saddle": "Si–H 2.15 Å", "log10_prefactor": 13.8}, {"step": "SiH* → Si* + H*", "times": "4", "rev-vdW-DF2": [0.02, 0.42, 8.8, 9.5, 10.0], "r²SCAN+rVV10": [-0.03, 0.46, 8.4, 9.2, 9.7], "optB88-vdW": [-0.03, 0.39, 9.2, 9.8, 10.2], "RPBE": [0.08, 0.49, 8.1, 8.9, 9.5], "bonds_at_the_saddle": "Si–H 2.14 Å", "log10_prefactor": 13.2}, {"step": "2 H* → H2*", "times": "8", "note": "Its top is the highest of several saddles.", "rev-vdW-DF2": [0.77, 0.95, 3.6, 5.5, 6.8], "r²SCAN+rVV10": [0.99, 1.16, 1.5, 3.7, 5.3], "optB88-vdW": [0.72, 0.92, 4.0, 5.9, 7.1], "RPBE": [0.57, 0.84, 4.9, 6.5, 7.7], "bonds_at_the_saddle": "H–H 0.77 Å", "log10_prefactor": 13.9}, {"step": "H2* → H2(g)", "times": "8", "rev-vdW-DF2": [0.05, 0.05, 11.1, 11.0, 11.0], "r²SCAN+rVV10": [0.04, 0.04, 11.2, 11.1, 11.0], "optB88-vdW": [0.06, 0.06, 11.0, 10.9, 10.9], "RPBE": [-0.01, 0.0, 11.7, 11.5, 11.4], "log10_prefactor": 11.5}]}]}, "competing_reactions": {"fastest_steps_of_each_reactant_and_ligand": {"TiCl4*": [{"step": "TiCl4* → TiCl3* + Cl*", "values": "as above"}, {"step": "TiCl4* → TiCl4(g)", "rev-vdW-DF2": [0.44, 0.44, 11.6, 12.2, 12.6], "r²SCAN+rVV10": [0.45, 0.45, 11.5, 12.1, 12.5], "optB88-vdW": [0.56, 0.56, 10.3, 11.2, 11.7], "RPBE": [-0.24, 0.0, 13.0, 13.1, 13.1], "log10_prefactor": 16.1}, {"step": "TiCl4* + Si* → TiCl3* + SiCl*", "note": "Its top is the highest of several saddles.", "rev-vdW-DF2": [-1.22, 0.27, 8.7, 9.2, 9.5], "r²SCAN+rVV10": [-1.34, 0.34, 8.0, 8.6, 9.0], "optB88-vdW": [-1.06, 0.39, 7.4, 8.1, 8.6], "RPBE": [-0.39, 0.72, 3.8, 5.2, 6.1], "bonds_at_the_saddle": "Ti–Cl 2.74 Å, Cl–Si 2.24 Å", "log10_prefactor": 11.6}], "SiH4*": [{"step": "SiH4* → SiH4(g)", "rev-vdW-DF2": [0.22, 0.22, 13.0, 13.1, 13.1], "r²SCAN+rVV10": [0.21, 0.21, 13.0, 13.1, 13.1], "optB88-vdW": [0.21, 0.21, 13.0, 13.1, 13.1], "RPBE": [-0.32, 0.0, 13.0, 13.1, 13.1], "log10_prefactor": 15.0}, {"step": "SiH4* → SiH3* + H*", "values": "as above"}, {"step": "SiH4* + Cl* → SiH3* + HCl*", "note": "Its top is the highest of several saddles.", "rev-vdW-DF2": [0.51, 0.98, 3.2, 4.9, 6.0], "r²SCAN+rVV10": [0.52, 1.01, 2.9, 4.6, 5.8], "optB88-vdW": [0.55, 1.08, 2.2, 4.0, 5.3], "RPBE": [0.27, 0.91, 4.0, 5.5, 6.5], "bonds_at_the_saddle": "Si–H 2.18 Å, H–Cl 1.64 Å", "log10_prefactor": 13.5}], "H2*": [{"step": "H2* → H2(g)", "values": "as above"}, {"step": "H2* → 2 H*", "note": "Its top is the highest of several saddles.", "rev-vdW-DF2": [-0.77, 0.18, 8.2, 8.5, 8.7], "r²SCAN+rVV10": [-0.99, 0.16, 8.4, 8.7, 8.9], "optB88-vdW": [-0.72, 0.2, 8.0, 8.4, 8.6], "RPBE": [-0.57, 0.27, 7.2, 7.7, 8.1], "bonds_at_the_saddle": "H–H 0.77 Å", "log10_prefactor": 10.1}, {"step": "H2* + Cl* → HCl* + H*", "rev-vdW-DF2": [0.89, 1.4, -4.9, -2.3, -0.6], "r²SCAN+rVV10": [0.87, 1.47, -5.5, -2.9, -1.0], "optB88-vdW": [0.91, 1.44, -5.2, -2.6, -0.8], "RPBE": [0.74, 1.49, -5.7, -3.0, -1.2], "bonds_at_the_saddle": "H–H 0.86 Å, H–Cl 1.77 Å", "log10_prefactor": 10.0}]}, "the_precursor_alone": {"about": "One dose and purge of the precursor on the clean face at 400 °C, in rev-vdW-DF2's simulation.", "gases_given_off_less_taken_up_per_nm2": {"TiCl4(g)": -2.2, "TiCl3(g)": 2.0, "SiCl2(g)": 0.03}, "left_on_each_nm2": {"Si*": 3.8, "Cl*": 2.5, "TiCl*": 0.3}, "one_of_its_routes": "TiCl4(g) → TiCl3(g) + Cl*", "steps": [{"step": "TiCl4(g) → TiCl4*", "values": "as above"}, {"step": "TiCl4* → TiCl3* + Cl*", "values": "as above"}, {"step": "TiCl3* → TiCl3(g)", "rev-vdW-DF2": [2.46, 2.46, -7.1, -2.7, 0.3], "r²SCAN+rVV10": [2.42, 2.42, -6.6, -2.3, 0.6], "optB88-vdW": [2.48, 2.48, -7.3, -2.9, 0.2], "RPBE": [0.9, 0.9, 9.5, 11.0, 12.0], "log10_prefactor": 18.9}]}, "by_thermodynamics": {"about": "Each reactant's most favourable overall reaction by itself or with the film, whatever its rate, among the calculated solids and this network's gases, by rev-vdW-DF2's free energy at 300 °C.", "TiCl4": "none", "SiH4": {"reaction": "SiH4(g) → Si(s) + 2 H2(g)", "electronic energy, and free energy at 200, 300 and 400 °C with each gas at 1 bar, in eV": {"rev-vdW-DF2": [-0.24, -0.74, -0.84, -0.94], "r²SCAN+rVV10": [-0.18, -0.69, -0.78, -0.88], "optB88-vdW": [-0.2, -0.7, -0.8, -0.9], "RPBE": [0.0, -0.51, -0.6, -0.7]}, "agreement": "The functionals agree on the sign at 300 °C, where they differ by up to 0.24 eV, or 32% of its mean size."}, "H2": "none"}, "decomposition_in_the_gas": {"method": "Single points in Gaussian bases in our DFT code, on PBE0-D3(BJ) structures, for the single steps that a search with the learned potential OrbMol-v2 found likeliest. Saddles have transition-state theory's rates, and bonds that break without one a ceiling, from rejoining at every collision. The rates are for 10 Pa of the vapour in 100 Pa of N2, and are forward ones alone, so less is lost where the products rejoin. Surfaces, chains and routes of several steps aren't counted, and can be far faster. Against 5 measured rates of silanes' and aluminium alkyls' eliminations at high pressure, the rates were off by a mean factor of 18.1 in ωB97M-V, 19.8 in PBE0-D3(BJ) and 86.0 in r²SCAN-D4. As free-energy barriers, in ωB97M-V, 8 differences between them of over 0.2 eV (0.68 on average) were 29% off, and 100% had the right sign. So ωB97M-V missed our pass mark (tenfold, with differences under 50% off and 85% right in sign). No transition metal's rate was checked, nor the slowing at low pressure. These rates aren't in the simulation.", "TiCl4": {"fastest_at_400_°C": "TiCl4 → TiCl3 + Cl", "log10 of a ceiling on the calculated channels' forward rate per second at 200, 300 and 400 °C": {"ωB97M-V": [-22.1, -15.8, -11.4], "PBE0-D3(BJ)": [-23.9, -17.2, -12.6], "r²SCAN-D4": [-27.6, -20.2, -15.1], "ωB97M(2)": [-24.8, -17.9, -13.2], "CCSD(T)": [-24.4, -17.6, -13.0]}}, "SiH4": {"fastest_at_400_°C": "SiH4 → SiH2 + H2", "doubts": ["This molecule is one of the check's. At 837 °C and high pressure, ωB97M-V's rate for single molecules is 7.4 times too slow."], "log10 of the calculated channels' forward rate per second at 200, 300 and 400 °C": {"ωB97M-V": [-13.9, -9.4, -6.3], "PBE0-D3(BJ)": [-14.8, -10.2, -6.9], "r²SCAN-D4": [-15.2, -10.5, -7.2], "ωB97M(2)": [-14.9, -10.2, -7.0], "CCSD(T)": [-14.4, -9.8, -6.7]}}, "H2": {"fastest_at_400_°C": "H2 → 2 H", "log10 of a ceiling on the calculated channels' forward rate per second at 200, 300 and 400 °C": {"ωB97M-V": [-39.8, -31.6, -25.8], "PBE0-D3(BJ)": [-38.0, -30.1, -24.5], "r²SCAN-D4": [-39.4, -31.3, -25.6], "ωB97M(2)": [-39.8, -31.6, -25.8], "CCSD(T)": [-40.2, -31.9, -26.1]}}}}, "simulated_growth": {"about": "Simulated every 25 °C. Growth is the metal's atoms a nm² in the last cycle, and counts from 0.15. It's unlimited, as in chemical vapour deposition, if it's over 30 or if a dose of the precursor by itself still deposits over a quarter as much after 200 to 1,900 s of it, on the shared steps, which lack any traps or routes that this cycle's add. That deposit may then still be changing, by tenfold or more. What one reactant deposits otherwise is named at about that share, and etching is a net loss of the metal. Such rates assume an endless supply of gas. Self-limited growth needn't be saturated, since the cycle may clear the residues that stop a reactant by itself. A window is where growth is self-limited, the metal's share of the deposit is within 9 at.% of the film's, the precursor doesn't go on depositing with its residues, and no foreign solid is named. One is named only if it's favoured at the end of every dose (in unlimited growth, of the precursor's), among the elements and the incomplete set of compounds, nearly all binary, that were calculated. The face also has to hold over one atom a nm² of each of its foreign elements, even if only in whole ligands, so a solid may be favoured within a window too. Of several, the one that gains most for each of its atoms is named, though another may be more stable. All four functionals put every checked deposition from a halide, a carbonyl or RuO4 too far uphill, by about half of its enthalpy's mean size, so a lack of growth, or etching, may be false even where they agree.", "rev-vdW-DF2": {"°C": [100, 150, 200, 250, 300, 350, 400], "Ti in a cycle": [0, 0, 0.011, 0.16, 0.47, 1.1, 2.5], "Si in a cycle": [0, 0, 0.022, 0.31, 0.94, 2.1, 5.0], "Ti from the precursor alone": [0, 0.0095, 0, 0, -0.011, -0.022, "etches all within reach"], "still_changing_in_the_last_cycle": "125 °C", "at_225_°C_where_the_cycles_give_no_growth": {"left_on_each_nm2": {"Si*": 15, "Cl*": 4.4}, "most_limiting_step": "TiCl* → Ti* + Cl*, in the dose and purge of TiCl4. Its barrier on the bare face is 1.21 eV. Made ten times faster both ways, it raises the growth a few cycles later from 0.05 to 0.11, the most of 11 tried that pile up no residue. Over the last 20 of 200 more cycles the mean growth is 0.11 with that haste, and 0.05 without. It makes a bare adatom, which real growth may not need."}}, "r²SCAN+rVV10": {"outcomes": {"50 to 325 °C": "no growth of TiSi2", "425 °C": "no growth of TiSi2", "450 to 500 °C": "etching", "525 to 650 °C": "etching; a dose converts or removes nearly all of the main solid within reach, so the amounts may depend on that assumed depth"}, "°C": [100, 150, 200, 250, 300, 350, 400], "Ti in a cycle": [0, 0, 0, 0, 0.018, 0.16, 0.15], "Si in a cycle": [0, 0, 0, 0, 0.036, 0.32, 0.31], "Ti from the precursor alone": [0, 0, 0.0058, -0.04, -0.024, "etches all within reach", "etches all within reach"], "still_changing_in_the_last_cycle": "175 °C", "at_325_°C_where_the_cycles_give_no_growth": {"left_on_each_nm2": {"Si*": 15, "Cl*": 4.2}, "most_limiting_step": "Cl* + H* → HCl*, in the dose and purge of H2. Its barrier on the bare face is 1.92 eV. Made ten times faster both ways, it raises the growth a few cycles later from 0.065 to 0.21, the most of 12 tried that pile up no residue. Over the last 20 of 200 more cycles the mean growth is 0.21 with that haste, and 0.065 without."}}, "optB88-vdW": {"°C": [100, 150, 200, 250, 300, 350, 400], "Ti in a cycle": [0, 0, 0.016, 0.22, 0.41, 1.1, 2.0], "Si in a cycle": [0, 0, 0.033, 0.45, 0.82, 2.3, 3.9], "Ti from the precursor alone": [0, 0.015, 0, 0, -0.019, "etches all within reach", "etches all within reach"], "still_changing_in_the_last_cycle": "125 °C", "at_225_°C_where_the_cycles_give_no_growth": {"left_on_each_nm2": {"Si*": 14, "Cl*": 4.2}, "most_limiting_step": "SiCl2* → SiCl2(g), in the dose and purge of SiH4. Its barrier on the bare face is 2.08 eV. Made ten times faster both ways, it raises the growth a few cycles later from 0.072 to 0.13, the most of 10 tried that pile up no residue. Over the last 20 of 200 more cycles the mean growth is 0.13 with that haste, and 0.072 without."}}, "RPBE": {"outcomes": {"50 to 650 °C": "no growth of TiSi2"}, "°C": [100, 150, 200, 250, 300, 350, 400], "Ti in a cycle": [0, 0, 0, 0, 0, 0, 0], "Si in a cycle": [0, 0, 0, 0, 0.017, 0, 0], "Ti from the precursor alone": [0, 0, 0, 0, 0, 0, 0], "still_changing_in_the_last_cycle": "325 °C", "at_400_°C_where_the_cycles_give_no_growth": {"left_on_each_nm2": {"Si*": 9.9}, "most_limiting_step": "TiCl4* → TiCl3* + Cl*, in the dose and purge of TiCl4. Its barrier on the bare face is 0.54 eV. Made ten times faster both ways, it raises the growth a few cycles later from 1.6e-05 to 0.00016, the most of 11 tried that pile up no residue. Over the last 20 of 200 more cycles the mean growth is 0.00016 with that haste, and 1.6e-05 without."}}, "rev-vdW-DF2, if every adsorbate crowds every other": {"50 to 350 °C": "no growth of TiSi2", "425 to 650 °C": "no growth of TiSi2"}}, "one_simulated_cycle": {"about": "Cycle 4 of rev-vdW-DF2's simulation at 325 °C, on each nm². Only the largest amounts are given.", "doses": [{"dose": "TiCl4", "gases_given_off_less_taken_up": {"SiCl2(g)": 0.98, "TiCl4(g)": -0.65, "TiCl3(g)": 0.037}, "left_after_its_purge": {"Si*": 13, "Cl*": 3.7}, "change_in_solids": {"TiSi2(s)": 0.6}}, {"dose": "SiH4", "gases_given_off_less_taken_up": {"H2(g)": 4.4, "SiH4(g)": -2.2, "SiCl2(g)": 0.023}, "left_after_its_purge": {"Si*": 15, "Cl*": 3.7}, "change_in_solids": {}}, {"dose": "H2", "gases_given_off_less_taken_up": {"HCl(g)": 0.47, "H2(g)": -0.23}, "left_after_its_purge": {"Si*": 15, "Cl*": 3.2}, "change_in_solids": {}}]}, "simulated_window_up_to_400_°C": {"rev-vdW-DF2": "250 to 400 °C", "r²SCAN+rVV10": "350 to 400 °C", "optB88-vdW": "250 to 400 °C", "RPBE": "none", "agreement": "The functionals disagree on whether there is one.", "rev-vdW-DF2, if every adsorbate crowds every other": "375 to 400 °C", "rev-vdW-DF2, if a metal atom can join or leave the film with one halogen, as at a kink": "250 to 400 °C"}}